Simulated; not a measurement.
{"formula": "Ni2Rh9Ir", "space_group": "P4/mmm", "property": "electric field gradients and quadrupole couplings", "method": {"name": "r²SCAN", "program": "our DFT code", "known_error": "These runs use our DFT code's usual PAW data, as the ground state did."}, "notes": ["The gradients are for atoms at rest. Vzz is the tensor's principal value of largest size. A coupling is the size of eQVzz/h, for the isotope's tabulated quadrupole moment Q (Stone, IAEA, INDC(NDS)-0833, 2021). A site's number counts its element's sites in the structure's order.", "Spin–orbit coupling is left out, which can move the gradients at and beside Ir. In our tests it moved some heavy elements' by next to nothing, and Bi's in Bi₂Se₃ by over half.", "The gradients are those of the magnetic state, whose order, uneven filling of the orbitals or slight distortion can give a site a gradient or an asymmetry that the structure's symmetry forbids. Where it makes a site's atoms differ, the largest is given. An NQR line leaves out the hyperfine field of that order, which would split it.", "The remaining notes are on the crystal's structure and ground state.", "r²SCAN can give a metal moments that are too large, or that the real one lacks, and can choose the wrong order."], "caution": "Some of these results are doubtful; see the notes after them.", "values": {"sites": {"Ni": {"Vzz_1e21_V_per_m2": -0.64, "asymmetry": 0.0, "isotope": "61Ni", "quadrupole_coupling_size_MHz": 2.52, "highest_NQR_line_MHz": 1.26}, "Rh1": {"Vzz_1e21_V_per_m2": 0.25, "asymmetry": 0.0}, "Rh2": {"Vzz_1e21_V_per_m2": 0.37, "asymmetry": 0.12}, "Rh3": {"Vzz_1e21_V_per_m2": null}, "Rh4": {"Vzz_1e21_V_per_m2": -0.37, "asymmetry": 0.03}, "Ir": {"Vzz_1e21_V_per_m2": -1.07, "asymmetry": 0.0, "Vzz_axis": "along c", "isotope": "191Ir", "quadrupole_coupling_size_MHz": 21.2, "highest_NQR_line_MHz": 10.6}}}, "structure": {"cell": {"a": 3.77, "c": 11.278}, "sites": [["Ni", "2g", 0, 0, 0.3374], ["Rh", "1c", 0.5, 0.5, 0], ["Rh", "2e", 0, 0.5, 0.5], ["Rh", "2h", 0.5, 0.5, 0.3341], ["Rh", "4i", 0, 0.5, 0.1691], ["Ir", "1a", 0, 0, 0]], "relaxed_in": "r²SCAN", "starting_structure": "a calculated one from the Alexandria database"}, "ground_state": {"method": "r²SCAN", "program": "our DFT code", "energy_above_hull_meV_per_atom": 21, "magnetic_order": "antiferromagnetic", "kind_of_order_is_decided_in_this_method": false}, "notes_on_the_results": {"notes": ["In 10²¹ V/m², Vzz comes out as −0.02 (asymmetry 0.00) at Rh3. That isn't given as a value, since it changes much with the k-points.", "At Ir, a coarser mesh of k-points changes the gradient by 8%.", "By Löwdin's projections in our DFT code, Ir's d orbitals hold 7.81 electrons, and dxy + dx²−y² − (dxz + dyz)/2 − dz² is +0.01, with z along the axis of Vzz. These counts move charge from anions to cations, so they compare only between sites with like neighbours, and to about 0.03 electron. A positive imbalance makes Vzz more positive, but uneven p orbitals, which aren't counted, often outweigh it.", "The gradient at Ir is less sure than the known error says.", "The gradient at Ni is less sure than the known error says. In our repeats of gradients over 0.3 × 10²¹ V/m² that passed our other checks, our DFT code's and VASP's sizes differed by over a quarter at 17 of 48 sites of Ni, against 4% of the sites of most other elements.", "At Ni, Rh1, Rh2 and Rh4, a coarser mesh of k-points may change the gradient by up to a quarter, or by 0.04 × 10²¹ V/m² where it is small.", "The remaining notes are on the crystal's structure and ground state.", "The magnetic order is undecided, since the lowest states are too close to rank with confidence."]}, "run_times": {"this_property": ["Our DFT code, r²SCAN single point with electric field gradients (24 atoms, 576 k-points, spin-polarised): 5.6 min on 16 vCPUs (Intel Xeon).", "Our DFT code, r²SCAN single point with electric field gradients on a coarser k-mesh as a check (24 atoms, 507 k-points, spin-polarised): 76 s on 16 vCPUs (Intel Xeon).", "Our DFT code, r²SCAN single point (24 atoms, 392 k-points, spin-polarised): 93 s on 16 vCPUs (AMD EPYC).", "Together these used 2.2 vCPU-hours."]}}